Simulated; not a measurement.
{"conductor": "Mo (bcc)", "grain_boundary": "asymmetric 33.6° boundary (-2 -13 5)/(-3 -3 2) (Σ33)", "guest": "C", "series": ["One C atom in each repeat of the asymmetric 33.6° boundary (-2 -13 5)/(-3 -3 2) (Σ33) of Mo (bcc)"], "method_of_the_energies": "Plane-wave PAW DFT in our DFT code, at 0 K, without vibrations or spin–orbit coupling. The periodic cell has 282 atoms, and two boundaries about 16 Å apart, which an inversion makes alike. r²SCAN relaxed its atoms (to 0.015 eV/Å, on a coarser mesh, and without the program's test for saddles) and its third vector. The energies are single points on a mesh of 16 k-points in the whole zone, in a single layer along the normal, with a Gaussian smearing of 0.15 eV extrapolated to none, and with the search for lower electronic states on. Those in PBEsol and RPBE are on r²SCAN's structures, scaled evenly to each method's own bulk volume. The plane waves fade out smoothly around 540 eV in r²SCAN, 510 eV in PBEsol and 510 eV in RPBE. The segregation energy is the cost of moving the guest to the boundary from the perfect crystal, so a negative one favours the boundary. In the perfect crystal the guest has the lowest of 2 forms that r²SCAN relaxed, in holes that a learned potential proposed or in an atom's place. That cell is fixed, and has 144 sites and 64 k-points. Any of the host's atoms that are gained or lost count at the bulk's energy. The clean boundary has the same cutoffs and k-points.", "method_of_the_resistance": "Landauer transmission at zero bias between two semi-infinite perfect crystals, from plane-wave PAW DFT in our DFT code, in r²SCAN, PBEsol and LAK (the meta-GGA of Lebeda, Aschebrock and Kümmel), all on one structure. The junction's potential comes from a slab of 407 atoms, with about 15 Å or more of each crystal, k-points that span 38 Å or more, a Gaussian smearing of 0.1 eV and no search for lower electronic states. Each crystal's potential comes from a bulk run of its own. The plane waves fade out smoothly around 540 eV in r²SCAN, 510 eV in PBEsol and 570 eV in LAK. The conductance per area, G, is averaged over the electrons' energies at 300 K, with the atoms at rest, and is summed over 42 inequivalent k-points in r²SCAN, on a fixed mesh of 10×8. With G₁ and G₂ the perfect crystals' ballistic conductances, the specific resistance is 1/G − (1/G₁ + 1/G₂)/2, a formula that takes the arriving electrons' directions to be randomised. 1 fΩ m² is 10⁻¹⁵ Ω m². The junction is one boundary of the periodic cell, cut midway to the next on each side, and not relaxed again. The program's second, refined self-consistent run was left out.", "structure_found_by": "The clean boundary is the lowest that r²SCAN relaxed after a search on learned potentials. The learned potential PET-MAD relaxed one C atom in each of 231 of the boundary's holes, which gave 76 unlike sites that lie within 4 Å of its plane and beside a disturbed atom. This series takes that potential's three lowest, and others spread evenly over its ranks. This one was number 56 from the lowest, and r²SCAN relaxed it, with no annealing. The guests repeat with the cell.", "tests": "For three lone O and C atoms at such boundaries in Ru and Cu, finer meshes at the boundary changed the segregation energy by at most 0.025 eV (2.5%). A finer sum over k-points, with 15 Å of each crystal in place of 11, changed the added resistance by at most 3% of itself. Thicker grains weren't tested with a guest. Without one, grains about 1.7 times as thick changed the resistance by 7% in MoSi2, by 4% in Cu and by under 2% in seven other conductors. On 15 ordered grain boundaries in 11 conductors, 25 Å of each crystal in the slab changed the resistance by at most 0.5%. As a second code, SIESTA with TBtrans repeated 21 of our smaller general boundaries and faults in PBEsol, on the same structures and by the same formula. Of those, 9 had guests, and all were drawn at random. Our DFT code's whole resistance differed from SIESTA's by a median 0.9%, and by at most 19%.", "lab_check": "We found no usable measurement of what a known amount of an impurity adds to a boundary's resistance. On elemental metals' clean boundaries this method missed its lab check, as in earlier studies, since real polycrystals resisted up to several times as much. These energies haven't been compared with measurements.", "geometry": {"chosen": "At random, from the boundaries with unlike planes on the two sides that fit a small periodic cell, are turned by over 15° and lie over 10° from a symmetric one, leaving out those near Σ3 to Σ11. It stands for a general boundary, but isn't a draw from a real film's.", "lower grain": {"plane": "(-2 -13 5)", "along_x": "[-1 -1 -3]"}, "upper grain": {"plane": "(-3 -3 2)", "along_x": "[-1 -1 -3]"}, "disorientation_deg": 33.6, "that_smallest_equivalent_rotation's_axis_from_the_boundary's_normal_deg": 90, "sigma": 33, "largest_strain_of_either_grain_in_the_plane_percent": 0.0, "r²SCAN_lattice_constants_A": [3.151, 3.151, 3.151]}, "guests_per_nm2": 0.72, "segregation_energy_eV": {"r²SCAN": -0.39, "PBEsol": -0.29, "RPBE": -0.28}, "resistance": {"r²SCAN": {"specific_resistance_fOhm_m2": 0.875, "conductance_per_fOhm_m2": 0.5886, "perfect_crystal's_ballistic_conductance_per_fOhm_m2": {"lower grain": 1.22, "upper grain": 1.21}, "percent_of_channels_reflected": {"lower grain": 51.9, "upper grain": 51.2}, "percent_that_must_reflect_for_want_of_a_channel_at_the_same_wavevector_of_this_cell": {"lower grain": 6.0, "upper grain": 4.0}, "change_in_the_resistance_on_every_other_k_point_percent": 2.0}, "PBEsol": {"specific_resistance_fOhm_m2": 0.844, "conductance_per_fOhm_m2": 0.6093, "perfect_crystal's_ballistic_conductance_per_fOhm_m2": {"lower grain": 1.27, "upper grain": 1.24}, "percent_of_channels_reflected": {"lower grain": 51.8, "upper grain": 51.0}, "percent_that_must_reflect_for_want_of_a_channel_at_the_same_wavevector_of_this_cell": {"lower grain": 5.0, "upper grain": 4.0}, "change_in_the_resistance_on_every_other_k_point_percent": 2.1}, "LAK": {"specific_resistance_fOhm_m2": 0.928, "conductance_per_fOhm_m2": 0.5617, "perfect_crystal's_ballistic_conductance_per_fOhm_m2": {"lower grain": 1.18, "upper grain": 1.17}, "percent_of_channels_reflected": {"lower grain": 52.4, "upper grain": 51.9}, "percent_that_must_reflect_for_want_of_a_channel_at_the_same_wavevector_of_this_cell": {"lower grain": 6.0, "upper grain": 5.0}, "change_in_the_resistance_on_every_other_k_point_percent": 1.3}}, "its_range_across_methods_as_percent_of_their_mean": 9.4, "resistivity_that_one_such_boundary_across_a_line_every_10_nm_would_add_uOhm_cm": {"r²SCAN": 8.75, "PBEsol": 8.44, "LAK": 9.28}, "the_clean_boundary": {"r²SCAN_energy_J_m2": 2.08, "specific_resistance_fOhm_m2": {"r²SCAN": 0.838, "PBEsol": 0.813, "LAK": 0.886}}, "added_resistance": {"fOhm_m2": {"r²SCAN": 0.037, "PBEsol": 0.031, "LAK": 0.041}, "as_percent_of_the_clean": {"r²SCAN": 4.4, "PBEsol": 3.8, "LAK": 4.6}, "agreement": "Every method has the resistance rise.", "fOhm_m2_on_every_other_k_point": {"r²SCAN": 0.043, "PBEsol": 0.039, "LAK": 0.043}}, "the_boundary": {"about": "In r²SCAN, against the perfect crystal with as many atoms. An atom is disturbed if its dozen or so nearest neighbours lie, as a root mean square, over 0.27 Å from their places on either side. Those counts, the distances and the holes are of the host's atoms alone. A guest's neighbours reach to 1.25 times its shortest bond to another element, allowing for the atoms' sizes.", "guests": [{"height_over_the_boundary's_plane_A": -1.4, "neighbours_A": [["Mo", 1.97], ["Mo", 1.98], ["Mo", 2.16], ["Mo", 2.26], ["Mo", 2.31], ["Mo", 2.38]], "Voronoi_volume_A3": 10.7, "Bader_charge_e": -1.46}], "the_guest_in_the_bulk": {"sort": "an added atom", "neighbours_A": [["Mo", 1.95], ["Mo", 1.95], ["Mo", 2.18], ["Mo", 2.18], ["Mo", 2.18], ["Mo", 2.18]], "Voronoi_volume_A3": 9.2, "Bader_charge_e": -1.56}, "farthest_that_a_host_atom_moved_A": 0.46, "with_the_guests": {"repeat's_area_A2": 139.7, "excess_volume_A3_per_A2": 0.27, "disturbed_atoms_per_nm2": 31.5, "thickness_of_their_layer_A": 5.4, "change_in_pairs_within_3.8_A_per_nm2": {"Mo–Mo": -10.7}, "shortest_distances_A": {"Mo–Mo": {"here": 2.5, "in_the_bulk": 2.73}}, "roomiest_hole's_distance_to_its_atoms_A": {"here": 2.15, "in_the_bulk": 1.76}}, "clean": {"repeat's_area_A2": 139.7, "excess_volume_A3_per_A2": 0.24, "disturbed_atoms_per_nm2": 31.5, "thickness_of_their_layer_A": 5.3, "change_in_pairs_within_3.8_A_per_nm2": {"Mo–Mo": -8.6}, "shortest_distances_A": {"Mo–Mo": {"here": 2.5, "in_the_bulk": 2.73}}, "roomiest_hole's_distance_to_its_atoms_A": {"here": 2.09, "in_the_bulk": 1.76}}}, "structure": {"repeat_in_the_plane_A": [[10.4499, 0.0, 0.0], [0.0, 13.3676, 0.0]], "lower_crystal": {"fills_the_heights_below_A": 0.0, "vectors_A": [[-5.225, 0.0, 0.0], [0.0, -13.3676, 0.0], [0.475, 5.1985, 0.2239]], "atoms_A": [["Mo", 7.6, 4.085, -0.112]]}, "atoms_between_A": [["Mo", 2.851, 9.292, 0.104], ["Mo", 8.076, 9.291, 0.108], ["Mo", 8.55, 1.106, 0.336], ["Mo", 3.325, 1.11, 0.345], ["Mo", 9.023, 6.309, 0.561], ["Mo", 3.798, 6.315, 0.562], ["Mo", 4.275, 11.518, 0.783], ["Mo", 9.5, 11.52, 0.789], ["Mo", 9.974, 3.333, 1.011], ["Mo", 4.748, 3.337, 1.015], ["Mo", 5.228, 8.544, 1.217], ["Mo", 0.002, 8.543, 1.22], ["Mo", 5.7, 0.375, 1.465], ["Mo", 0.478, 0.374, 1.47], ["Mo", 0.952, 5.564, 1.674], ["Mo", 6.177, 5.562, 1.681], ["Mo", 6.649, 10.777, 1.908], ["Mo", 1.424, 10.781, 1.911], ["Mo", 1.897, 2.596, 2.135], ["Mo", 7.125, 2.595, 2.141], ["Mo", 2.375, 7.799, 2.334], ["Mo", 7.6, 7.796, 2.337], ["Mo", 8.08, 13.001, 2.587], ["Mo", 2.857, 13.008, 2.607], ["Mo", 3.333, 4.826, 2.784], ["Mo", 8.555, 4.821, 2.793], ["Mo", 3.791, 10.026, 3.005], ["Mo", 9.023, 10.036, 3.012], ["Mo", 9.489, 1.855, 3.266], ["Mo", 4.279, 1.859, 3.274], ["Mo", 9.966, 7.054, 3.454], ["Mo", 4.75, 7.043, 3.456], ["Mo", 5.221, 12.254, 3.697], ["Mo", 0.004, 12.265, 3.725], ["Mo", 0.478, 4.092, 3.92], ["Mo", 5.721, 4.079, 3.941], ["Mo", 6.178, 9.269, 4.109], ["Mo", 0.94, 9.276, 4.114], ["Mo", 6.63, 1.103, 4.384], ["Mo", 1.422, 1.135, 4.391], ["Mo", 1.89, 6.3, 4.552], ["Mo", 7.12, 6.278, 4.566], ["Mo", 2.362, 11.497, 4.829], ["Mo", 7.597, 11.513, 4.837], ["Mo", 2.87, 3.393, 5.006], ["Mo", 8.074, 3.345, 5.058], ["Mo", 3.325, 8.523, 5.226], ["Mo", 8.547, 8.532, 5.226], ["Mo", 9.032, 0.358, 5.515], ["Mo", 3.785, 0.405, 5.581], ["Mo", 9.494, 5.539, 5.681], ["Mo", 4.28, 5.543, 5.685], ["Mo", 4.723, 10.701, 5.87], ["Mo", 9.928, 10.75, 5.903], ["Mo", 10.385, 2.647, 6.167], ["Mo", 5.215, 2.649, 6.227], ["Mo", 0.449, 7.802, 6.334], ["Mo", 5.695, 7.795, 6.338], ["Mo", 6.187, 12.95, 6.582], ["Mo", 1.006, 13.015, 6.659], ["Mo", 1.457, 4.868, 6.882], ["Mo", 6.704, 4.788, 6.897], ["Mo", 1.844, 9.866, 7.011], ["Mo", 7.115, 9.911, 7.017], ["Mo", 7.594, 1.94, 7.228], ["Mo", 2.245, 2.296, 7.242], ["Mo", 2.849, 7.058, 7.365], ["Mo", 8.074, 7.053, 7.368], ["C", 2.968, 0.509, 7.687], ["Mo", 3.307, 11.939, 7.72], ["Mo", 8.475, 12.352, 7.788], ["Mo", 9.066, 4.05, 8.205], ["Mo", 9.409, 9.086, 8.27], ["Mo", 4.217, 9.005, 8.341], ["Mo", 3.927, 4.113, 8.354], ["Mo", 4.962, 0.996, 8.354], ["Mo", 10.201, 1.05, 8.404], ["Mo", 5.311, 6.295, 8.437], ["Mo", 0.052, 6.304, 8.446], ["Mo", 0.274, 11.327, 8.61], ["Mo", 5.58, 11.26, 8.636], ["Mo", 7.804, 6.03, 9.657], ["Mo", 2.581, 6.049, 9.658], ["Mo", 2.577, 1.61, 9.682], ["Mo", 7.841, 1.63, 9.701], ["Mo", 7.958, 10.641, 9.759], ["Mo", 2.699, 10.596, 9.81], ["Mo", 6.387, 3.792, 9.986], ["Mo", 1.171, 3.789, 10.001], ["Mo", 6.538, 8.405, 10.029], ["Mo", 1.3, 8.386, 10.03], ["Mo", 6.556, 12.863, 10.37], ["Mo", 1.321, 12.834, 10.397], ["Mo", 5.01, 1.671, 10.933], ["Mo", 4.993, 6.071, 10.945], ["Mo", 10.216, 6.06, 10.95], ["Mo", 10.255, 1.675, 10.97], ["Mo", 10.292, 10.506, 11.032], ["Mo", 5.071, 10.51, 11.043], ["Mo", 3.564, 3.834, 11.502], ["Mo", 8.848, 8.285, 11.508], ["Mo", 8.793, 3.837, 11.518], ["Mo", 3.624, 8.279, 11.524], ["Mo", 8.899, 12.801, 11.569], ["Mo", 3.674, 12.79, 11.59], ["Mo", 7.369, 6.084, 12.229], ["Mo", 2.144, 6.083, 12.233], ["Mo", 7.397, 1.665, 12.289], ["Mo", 2.176, 1.668, 12.299], ["Mo", 7.431, 10.541, 12.325], ["Mo", 2.2, 10.532, 12.346], ["Mo", 5.968, 3.866, 12.878], ["Mo", 5.997, 8.297, 12.888], ["Mo", 0.765, 8.295, 12.889], ["Mo", 0.751, 3.867, 12.894], ["Mo", 6.0, 12.791, 12.963], ["Mo", 0.775, 12.785, 12.969], ["Mo", 4.538, 6.071, 13.572], ["Mo", 9.761, 6.075, 13.574], ["Mo", 4.545, 1.656, 13.599], ["Mo", 9.771, 1.653, 13.605], ["Mo", 9.786, 10.536, 13.626], ["Mo", 4.567, 10.534, 13.632], ["Mo", 8.361, 8.299, 14.239], ["Mo", 8.352, 3.868, 14.244], ["Mo", 3.139, 8.295, 14.245], ["Mo", 3.129, 3.869, 14.245], ["Mo", 8.373, 12.787, 14.279], ["Mo", 3.151, 12.788, 14.28], ["Mo", 6.92, 6.079, 14.914], ["Mo", 1.694, 6.082, 14.915], ["Mo", 6.929, 1.641, 14.95], ["Mo", 6.938, 10.54, 14.95], ["Mo", 1.713, 10.539, 14.954], ["Mo", 1.704, 1.638, 14.955], ["Mo", 0.279, 8.307, 15.594], ["Mo", 5.508, 8.306, 15.594], ["Mo", 5.511, 3.854, 15.596], ["Mo", 0.283, 3.855, 15.596], ["Mo", 0.294, 12.777, 15.628], ["Mo", 5.522, 12.777, 15.629]], "upper_crystal": {"fills_the_heights_above_A": 15.947, "vectors_A": [[0.0, -4.4559, 0.0], [5.225, 0.0, 0.0], [-1.425, 2.2279, 0.6717]], "atoms_A": [["Mo", 9.306, 6.088, 16.282]]}}, "run_times": ["relaxations of the guest in the boundary's holes, on the learned potential PET-MAD (282 atoms): 467 s on 32 vCPUs (Intel Xeon).", "r²SCAN relaxation of the boundary with its guest, in our DFT code (282 atoms): 22 s on one H200.", "r²SCAN single points of the grains' perfect crystals, in our DFT code, 2 runs (1 atoms): 9 to 13 s each on one H200.", "r²SCAN relaxation of the clean boundary, in our DFT code (280 atoms): 13 s on one H200.", "relaxations of the guest in the perfect crystal's holes, on the learned potential PET-MAD (145 atoms): 44 s on 32 vCPUs (AMD EPYC).", "r²SCAN relaxation of the guest in the perfect crystal, in our DFT code, 2 runs (144 to 145 atoms): 14 to 24 s each on one H200.", "r²SCAN single point of the perfect supercell, in our DFT code, 2 runs (144 atoms): 8 to 79 s each on one H200.", "r²SCAN single point of the guest in the perfect crystal, in our DFT code (145 atoms): 89 s on one H200.", "PBEsol relaxation of the bulk, in our DFT code (1 atoms): 7 s on 16 vCPUs (AMD EPYC).", "PBEsol single point of the guest in the perfect crystal, in our DFT code (145 atoms): 55 s on one H200.", "PBEsol single point of the perfect supercell, in our DFT code (144 atoms): 38 s on one H200.", "RPBE relaxation of the bulk, in our DFT code (1 atoms): 9 s on 16 vCPUs (AMD EPYC).", "RPBE single point of the guest in the perfect crystal, in our DFT code (145 atoms): 60 s on one H100.", "RPBE single point of the perfect supercell, in our DFT code (144 atoms): 38 s on one H200.", "r²SCAN single point of the bicrystal with its guests, in our DFT code (282 atoms): 166 s on one H200.", "PBEsol single point of the bicrystal with its guests, in our DFT code (282 atoms): 95 s on one H200.", "PBEsol single points of the grains' perfect crystals, in our DFT code (1 atoms): 11 s on one H200.", "RPBE single point of the bicrystal with its guests, in our DFT code (282 atoms): 103 s on one H200.", "RPBE single points of the grains' perfect crystals, in our DFT code (1 atoms): 14 s on one H200.", "r²SCAN single point of the bicrystal, in our DFT code (280 atoms): 155 s on one H200.", "PBEsol single point of the bicrystal, in our DFT code (280 atoms): 84 s on one H200.", "RPBE single point of the bicrystal, in our DFT code (280 atoms): 87 s on one H200.", "r²SCAN transmission in our DFT code, 2 runs (406 to 407 atoms): 482 to 496 s each on one H200.", "PBEsol transmission in our DFT code, 2 runs (406 to 407 atoms): 444 s each on one H200.", "LAK transmission in our DFT code, 2 runs (406 to 407 atoms): 528 to 561 s each on one H200.", "r²SCAN relaxation of the boundary with its guests taken out again, in our DFT code (280 atoms): 23 s on one H200."]}